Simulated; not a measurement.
{"formula": "TaRuIrZn", "space_group": "F-43m", "property": "Bader charges", "method": {"name": "r²SCAN, with Bader's analysis of the density", "program": "our DFT code", "known_error": "In our tests on over 100 crystals, our DFT code's and VASP's mean charges of an element differed by 0.01 e in the median, and by about 0.3 e at most, in perchlorates, where our DFT code's match a calculation with all the electrons."}, "notes": ["A Bader charge is not an oxidation state: in a salt it's usually smaller, and in an alloy it also counts how the atoms share the space.", "Our own script averages the atoms' charges, and gives any maximum of the density on a bond between two like atoms of a non-metal or metalloid to those atoms.", "Electrons between the atoms, as in an electride, count as an atom's unless the density has a maximum there.", "The values leave out spin–orbit coupling."], "structure": {"cell": {"a": 6.162}, "sites": [["Ta", "4a", 0, 0, 0], ["Ru", "4c", 0.25, 0.25, 0.25], ["Ir", "4d", 0.75, 0.75, 0.75], ["Zn", "4b", 0.5, 0.5, 0.5]], "relaxed_in": "r²SCAN", "starting_structure": "a calculated one from the Open Quantum Materials Database"}, "values": {"mean_charges_e": {"Ta": 1.58, "Ru": -0.64, "Ir": -1.35, "Zn": 0.42}, "mean_basin_volumes_Å3": {"Ta": 12.1, "Ru": 16.5, "Ir": 19.5, "Zn": 10.5}}, "ground_state": {"method": "r²SCAN", "program": "our DFT code", "energy_above_hull_meV_per_atom": 0, "magnetic_order": "none"}, "run_times": {"this_property": ["Our DFT code, r²SCAN single point with Bader charges (4 atoms, 15×15×15 k-mesh): 15 s on 4 vCPUs (AMD EPYC)."]}}